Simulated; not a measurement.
{"formula": "CaYCo", "space_group": "C2/m", "property": "electric field gradients and quadrupole couplings", "method": {"name": "r²SCAN", "program": "dft", "known_error": "In our tests on 74 crystals, none a known magnet or with a U, 83 quadrupole couplings lay typically 10% from the measured ones, but small ones can be far off, and in four salts with nearly degenerate d orbitals Fe's Mössbauer splittings were mostly 1.6 to 3 times too large."}, "notes": ["The gradients are for atoms at rest. Vzz is the tensor's principal value of largest size. A coupling is the size of eQVzz/h, for the isotope's tabulated quadrupole moment Q (Stone, IAEA, INDC(NDS)-0833, 2021).", "The gradients are those of the magnetic state, whose order, uneven filling of the orbitals or slight distortion can give a site a gradient or an asymmetry that the structure's symmetry forbids. Where it makes a site's atoms differ, the largest is given. An NQR line leaves out the hyperfine field of that order, which would split it.", "The remaining notes are on the crystal's structure and ground state.", "r²SCAN puts the magnetic metals Cr, Fe and Co too low in energy beside many of their compounds, so one that has been made can seem unstable, most of all where that element is among its competing phases.", "r²SCAN can give a metal moments that are too large, or that the real one lacks, and can choose the wrong order."], "caution": "Some of these results are doubtful; see the notes after them.", "values": {"sites": {"Ca": {"Vzz_1e21_V_per_m2": -2.89, "asymmetry": 0.8, "isotope": "43Ca", "quadrupole_coupling_size_MHz": 2.85, "highest_NQR_line_MHz": 0.569}, "Y": {"Vzz_1e21_V_per_m2": 3.3, "asymmetry": 0.09}, "Co": {"Vzz_1e21_V_per_m2": -3.68, "asymmetry": 0.45, "Vzz_axis": "at 62° to its shortest bond (to Co)", "isotope": "59Co", "quadrupole_coupling_size_MHz": 37.4, "highest_NQR_line_MHz": 7.84}}}, "structure": {"cell": {"a": 15.303, "b": 3.9, "c": 5.614, "beta": 101.26}, "sites": [["Ca", "4i", 0.0829, 0, 0.2931], ["Y", "4i", 0.3347, 0, 0.1619], ["Co", "4i", 0.2589, 0, 0.605]], "relaxed_in": "r²SCAN", "starting_structure": "a calculated one from the Alexandria database"}, "ground_state": {"method": "r²SCAN", "program": "dft", "energy_above_hull_meV_per_atom": 99, "magnetic_order": "antiferromagnetic"}, "notes_on_the_results": {"notes": ["By Löwdin's projections, Co's d orbitals hold 7.86 electrons, and dxy + dx²−y² − (dxz + dyz)/2 − dz² is −0.14, with z along the axis of Vzz. These counts move charge from anions to cations, so they compare only between sites with like neighbours, and to about 0.03 electron. A positive imbalance makes Vzz more positive, but uneven p orbitals, which aren't counted, often outweigh it.", "At Ca and Y, a coarser mesh of k-points may change the gradient by up to a quarter, or by 0.04 × 10²¹ V/m² where it is small.", "Where the asymmetry is near 1, Vzz's sign and axis say little."]}, "run_times": {"this_property": ["r²SCAN single point with electric field gradients, 2 runs (12 atoms, spin-polarised): 59 s (300 k-points) and 82 s (648 k-points) on 16 vCPUs (Intel Xeon).", "r²SCAN single point (12 atoms, 324 k-points, spin-polarised): 60 s on 16 vCPUs (Intel Xeon).", "Together these used 54 vCPU-minutes."]}}